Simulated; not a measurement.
{"formula": "W2NiB2", "space_group": "Immm", "property": "plasma frequency and Fermi velocity", "method": {"name": "r²SCAN", "program": "The DFT code and BoltzTraP2 26.3.1", "known_error": "In our tests on 28 metals, its plasma frequencies missed the measured ones by 13% in the median and were mostly too high, most of all in the magnets Fe and FeSn, at 1.7 and 2.6 times the measured."}, "notes": ["BoltzTraP2 interpolated the bands from 1718 irreducible k-points. The sums over the Fermi surface are at 300 K, without spin–orbit coupling. The plasma frequency is Drude's, unscreened. All electrons are taken to have one mean free path λ, which isn't calculated. Correlations that make electrons heavier are left out."], "caution": "Some of these results are doubtful; see the notes after them.", "structure": {"cell": {"a": 3.188, "b": 4.545, "c": 7.062}, "sites": [["W", "4i", 0, 0, 0.2995], ["Ni", "2b", 0, 0.5, 0.5], ["B", "4g", 0, 0.2962, 0]], "relaxed_in": "r²SCAN", "starting_structure": "a calculated one from the Materials Project"}, "values": {"plasma_frequency_eV": 3.41, "rms_fermi_velocity_1e5_m_per_s": 3.89, "resistivity_times_mean_free_path_1e-16_ohm_m2": 18.1, "lowest_plasma_frequency_eV": 3.32, "highest_plasma_frequency_eV": 3.47, "resistivity_times_mean_free_path_along_best_axis_1e-16_ohm_m2": 17.9, "resistivity_times_mean_free_path_along_worst_axis_1e-16_ohm_m2": 18.5}, "ground_state": {"method": "r²SCAN", "program": "dft", "energy_above_hull_meV_per_atom": 0, "magnetic_order": "none"}, "notes_on_the_results": {"notes": ["The plasma frequency is 3.47 eV along b, 3.43 along a and 3.32 along c, with a root mean square of 3.41.", "The resistivity times λ is 17.9 × 10⁻¹⁶ Ω m² along a, 18.1 along b and 18.5 along c, with a harmonic mean of 18.1.", "These figures aren't quite converged: between the two densest k-meshes that were used, the lowest, the middle and the highest plasma frequency differ by 0.17, 0.10 and 0.15 eV, and their root mean square by 4%.", "The remaining notes are on the crystal's structure and ground state.", "Spin–orbit coupling takes the ground state's density of states at the Fermi level from 0.29 to 0.21 per eV per atom."]}, "run_times": {"this_property": ["r²SCAN single point with band energies, 4 runs (5 atoms, 864 k-points): from 10 s to 16 s (both of those: bands at 320 k-points) on 4 vCPUs, summing to 51 s.", "r²SCAN single point with band energies (5 atoms, 864 k-points, bands at 1,718 k-points): 15 s on 16 vCPUs (AMD EPYC).", "BoltzTraP2, band interpolation and Boltzmann transport, 3 runs (5 atoms, 3 bands): from 6 s (249 irreducible k-points) to 17 s (1,718 irreducible k-points) on 4 vCPUs (Intel Xeon), summing to 31 s.", "Together these used 9.5 vCPU-minutes."]}}